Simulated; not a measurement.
{"formula": "KNiScS3", "space_group": "P2_1/m", "property": "refractive index and optical absorption", "method": {"name": "r²SCAN by independent particles, moved to HSE06's gap, without excitons, local fields, phonons or spin–orbit coupling", "program": "dft", "known_error": "We have no test on magnets, and in our tests on 54 other crystals with direct gaps over 1.2 eV, it missed the refractive index measured below the gap by 3% on average."}, "notes": ["HSE06 can open a false gap in a magnetic chalcogenide, pnictide or intermetallic compound of V, Cr, Fe, Co or Ni that is really a metal, or make a real gap far too wide: in one of our tests three times the measured one.", "The onsets share the error of HSE06's gap. In our tests on 44 magnetic insulators of 3d metals, HSE06 missed the measured gap, mostly an edge of absorption, by 0.7 eV on average, and was usually too wide.", "The remaining notes are on the crystal's structure and ground state.", "r²SCAN's large moments can open a gap in a chalcogenide or pnictide of Fe, Co or Ni that is really a metal, as FeSe is, though a real gap may also be over twice as wide.", "r²SCAN can choose the wrong magnetic order, or give one to a crystal that really has none."], "caution": "Some of these results are doubtful; see the notes after them.", "structure": {"cell": {"a": 8.522, "b": 3.763, "c": 9.05, "beta": 109.16}, "sites": [["K", "2e", 0.2016, 0.25, 0.2306], ["Ni", "2e", 0.0795, 0.25, 0.5964], ["Sc", "2e", 0.6654, 0.25, 0.1383], ["S", "2e", 0.124, 0.25, 0.8552], ["S", "2e", 0.5357, 0.25, 0.8439], ["S", "2e", 0.806, 0.25, 0.457]], "relaxed_in": "r²SCAN", "starting_structure": "a calculated one from the Alexandria database"}, "values": {"refractive_index_at_long_wavelengths": 2.86, "electronic_permittivity": 8.62, "refractive_index_at_589_nm": 2.1, "refractive_index_at_589_nm_by_polarisation": {"at 5° from b": 1.08, "at 30° from a": 2.26, "at 49° from c": 2.99}, "birefringence_at_long_wavelengths": 1.595, "birefringence_at_589_nm": 1.91, "abbe_number": null, "onset_of_direct_absorption_at_1_per_μm_eV": 1.45, "onset_above_band_gap_eV": 0.06, "onset_of_direct_absorption_at_10_per_μm_eV": 1.45, "direct_absorption_at_589_nm_per_μm": 27, "efficiency_of_an_ideal_solar_cell_0.5_μm_thick_by_direct_absorption_percent": 31.0}, "ground_state": {"method": "r²SCAN", "program": "dft", "energy_above_hull_meV_per_atom": 51, "magnetic_order": "antiferromagnetic"}, "notes_on_the_results": {"notes": ["Every transition is moved up by 1.26 eV, which makes the least direct gap 1.45 eV, as in HSE06. The band gap in HSE06 is 1.39 eV, and without phonons nothing is absorbed between the two.", "The transition across r²SCAN's least direct gap is weak: its Kane energy 2|p|²/m is 0.10 eV, as a mean over polarisations. No transition at that point up to 3.0 eV higher has a mean Kane energy of 1 eV. But absorption is strong just above that gap, so the transition across the least direct gap doesn't describe the edge.", "Some polarisation reaches 1 per μm at 1.45 eV, and at 1.91 eV all of them do, a spread of 0.46 eV. The first polarisation lies nearly perpendicular to the ac plane and the last at 33° from a, 87° apart.", "Up to 8 eV, the mean ε₂, smoothed by 0.1 eV, has peaks of 15 at 1.5 eV and 5.4 at 6.3 eV.", "Light of 589 nm lies above the direct gap, so the index there is the real part of a complex one, which we haven't tested and which can change fast with the wavelength. The mean index doesn't rise from 656 nm to 486, where it is 2.65 and 1.89, so it has no Abbe number.", "The mean indices, the absorption, its onsets and the efficiency are from n and k averaged over the three principal polarisations, whose permittivities are the eigenvalues of the complex tensor. The electronic permittivity is the mean of those eigenvalues in the static limit, and so needn't be the mean index squared. At 589 nm the three polarisations have indices of 1.09, 2.26 and 2.96, and coefficients 4πk/λ of 64, 1.8 and 17 per μm. The principal polarisations aren't all linear here, so their indices differ from those of linear ones, which give the birefringence. The onsets that are given for single polarisations are for linear ones, which needn't be these. Where the polarisations differ much, a real film or powder can be far from their mean, depending on its grains' size and orientation. For the first polarisation, ε₁ is negative, and a flat face would reflect 67% of the light, so the coefficient says how fast light dies away inside the crystal, and not how much of a beam is absorbed. Strong transitions at lower photon energies push at least one polarisation's ε₁ near or below zero there. Local fields and those transitions' lifetimes would move and weaken that resonance, so the values at this wavelength are only rough.", "Sunlight (AM1.5G) offers 33.4 mA/cm² above the band gap of 1.39 eV, of which a film 500 nm thick on a mirror, with no reflection at its front, absorbs 30.9 by direct transitions. With only the radiative loss of a perfect absorber with that gap, a film's efficiency would be 31.0%. That is as uncertain as the absorption near the edge.", "The shift exceeds the gap that it corrects, so the strength of the absorption near the edge is uncertain. Where that absorption is strong, the index is uncertain too, even at long wavelengths. In a magnet one shift for all transitions is crude, and those within an ion's own shell, which colour many such crystals, are missing. Its magnetic order, with its orbitals, has less symmetry than the given structure, and so adds to any difference between polarisations. Domains, or warmth, would average that part out.", "The remaining notes are on the crystal's structure and ground state.", "In its magnetic order, a distortion shifts atoms by up to 0.05 Å, which is averaged out in the structure that is given."]}, "run_times": {"this_property": ["HSE06 single point with band energies (48 atoms, 6 k-points, bands at 9 k-points, spin-polarised): 6.4 min on 32 vCPUs (Intel Xeon).", "r²SCAN single point with independent-particle optics (48 atoms, 96 k-points, 48-point k-mesh for the optics, 507 bands, k·p interpolation between the k-points, spin-polarised): 12 min on 16 vCPUs (Intel Xeon).", "r²SCAN single point with independent-particle optics (48 atoms, 96 k-points, 1 k-point for the optics, 139 empty bands, spin-polarised): 31 min on 16 vCPUs (Intel Xeon).", "Together these used 15 vCPU-hours."]}}